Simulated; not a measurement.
{"material": "amorphous Si₇₀B₂₄Al₆ oxynitride with 17% N", "nominal_atomic_percent": {"Al": 2.22, "B": 8.87, "N": 10.72, "O": 52.32, "Si": 25.88}, "how_its_cells_were_made": "The learned potential PET-MAD-S 1.6 cooled 6 melts of about 101 atoms (starting temperature 4200 to 4500 K) at 120 K/ps, with its pressure corrected to DFT's, to 45% of their starting temperature, and then to 300 K in a few ps. VASP, in r²SCAN+rVV10 without spin, then relaxed each glass's atoms and volume at 0 K. Springs kept the hot anions from pairing. So fast a quench leaves more disorder than a real glass has, and the composition may really crystallise or unmix.", "cell": "Number 1 of 6. One cell's values scatter about the glass's.", "atoms_in_the_cell": {"Al": 2, "B": 9, "N": 11, "O": 52, "Si": 26}, "structure": {"method": "A learned potential's quench, last relaxed in r²SCAN+rVV10 by our DFT code.", "cubic_cell_side_angstrom": 10.695, "positions_angstrom": {"Al": [[1.69, 9.11, 9.39], [9.59, 4.9, 7.03]], "B": [[8.0, 7.69, 4.64], [9.29, 9.15, 9.48], [8.42, 6.84, 8.84], [0.47, 5.16, 9.79], [6.58, 0.89, 6.51], [8.57, 0.88, 1.68], [2.82, 0.75, 4.86], [1.18, 1.48, 0.74], [4.69, 8.95, 9.83]], "N": [[10.61, 9.54, 9.77], [6.02, 10.29, 7.01], [2.07, 0.47, 6.11], [7.03, 8.84, 1.31], [4.27, 8.62, 2.36], [9.35, 10.37, 2.02], [0.63, 5.21, 8.24], [5.55, 10.14, 9.9], [8.14, 8.53, 5.85], [7.21, 0.82, 1.1], [8.97, 8.14, 8.5]], "O": [[0.18, 10.56, 4.24], [2.42, 1.71, 0.2], [5.62, 8.81, 4.81], [0.11, 1.49, 10.61], [8.99, 2.15, 1.98], [3.96, 1.0, 8.06], [1.03, 1.15, 2.06], [8.67, 4.25, 3.37], [7.92, 1.01, 6.47], [6.56, 2.74, 2.79], [0.51, 3.36, 3.53], [8.28, 9.96, 9.94], [5.93, 0.12, 3.39], [3.52, 10.42, 4.31], [2.64, 9.27, 0.16], [8.91, 3.36, 7.34], [4.86, 7.85, 10.59], [5.52, 3.24, 8.33], [3.96, 3.87, 6.28], [1.55, 0.23, 8.69], [6.43, 4.65, 6.29], [5.78, 5.29, 9.88], [1.88, 2.65, 7.86], [2.84, 3.4, 2.1], [10.15, 4.96, 5.38], [10.42, 9.77, 6.73], [10.37, 1.63, 6.02], [7.92, 6.62, 10.14], [8.53, 8.1, 3.48], [5.99, 7.37, 6.88], [1.72, 7.71, 8.43], [1.43, 9.37, 2.48], [2.56, 4.66, 4.27], [3.36, 4.65, 8.87], [9.61, 1.12, 8.44], [1.82, 7.13, 1.47], [5.78, 1.94, 6.14], [10.67, 5.78, 2.76], [9.82, 7.86, 1.38], [6.15, 6.37, 1.53], [1.17, 4.03, 10.16], [7.67, 4.33, 0.91], [4.64, 6.08, 5.06], [10.61, 7.23, 6.52], [3.97, 9.08, 8.61], [4.51, 1.33, 1.74], [2.37, 6.08, 6.43], [7.26, 6.54, 4.69], [4.53, 3.23, 0.06], [8.48, 5.88, 7.91], [2.73, 1.97, 4.27], [10.67, 6.03, 10.66]], "Si": [[10.19, 4.62, 3.82], [9.51, 8.42, 6.89], [7.96, 3.4, 2.22], [4.93, 10.42, 8.31], [0.29, 10.52, 2.64], [2.42, 1.14, 7.62], [3.58, 2.43, 1.06], [3.37, 5.2, 5.52], [5.46, 3.42, 6.72], [0.24, 6.69, 1.46], [10.69, 0.46, 9.39], [4.79, 4.12, 9.46], [6.46, 8.81, 6.23], [9.17, 1.84, 7.07], [6.04, 1.29, 2.26], [0.39, 0.21, 5.77], [6.97, 10.13, 0.15], [4.81, 9.66, 3.69], [1.2, 6.67, 7.38], [2.12, 3.29, 3.55], [8.63, 8.76, 2.02], [6.1, 6.15, 5.77], [6.92, 5.64, 0.27], [2.58, 8.6, 1.62], [1.89, 4.02, 8.67], [5.58, 7.89, 1.38]]}}, "density": {"method": "The volume that VASP's r²SCAN+rVV10 gave after the learned potential's quench.", "known_error": "It was 4% from the measured density (root mean square) in 45 oxide glasses and dense films.", "g_per_cm3": 2.53}, "thermal_conductivity": {"method": "Calculated by the harmonic theory of Allen and Feldman, in r²SCAN+rVV10 without spin, by our plane-wave PAW DFT code. That relaxed the cell's atoms again at its volume, to 0.003 eV/Å, and found its force constants by perturbation theory, at 500 eV and Γ. They were interpolated to 4×4×4 wavevectors, with the long-ranged forces of the Born charges. A mode's diffusivity sums its couplings to the others by the heat flux, and we gave that sum's delta function a Gaussian's standard deviation of 1.7 meV, which is four spacings of the lower half of the modes. The modes have Bose–Einstein statistics, and the structure is frozen at every temperature. Anharmonicity, the long free paths of sound waves, any electrons' heat and a film's interfaces are left out.", "known_error": "It usually reads low, and it failed its check on films. For about 55 bulk oxide glasses at room temperature, it gave a median 0.8 of the measured value, and 0.65 to 1.1 for eight in ten. About a quarter of those were measured as diffusivities, which we multiplied by our own heat capacities. For 19 oxide and nitride films the median was 0.8 too, but that range was 0.5 to 1.6, and it predicted the changes between one laboratory's films no better than assuming none. In–Zn and In–Ga–Zn oxides read 0.45 to 0.75, and no oxide of Hf or Zr could be checked. Other temperatures are nearly unchecked, and the cold values can be much lower still, as Si₃N₄'s was at 100 K.", "at_300_k_w_per_m_k": 1.04, "along_x_y_and_z_at_300_k_w_per_m_k": [1.1, 1.03, 1.01], "by_temperature_w_per_m_k": {"100 K": 0.475, "150 K": 0.688, "200 K": 0.842, "250 K": 0.956, "300 K": 1.04, "400 K": 1.17, "500 K": 1.24, "600 K": 1.3}}, "dielectric_response": {"method": "Perturbation theory in r²SCAN+rVV10 by our DFT code, on a shifted 2×2×2 mesh, with the ions' part from the harmonic modes at Γ. One soft mode can dominate that part in a cell.", "known_error": "These weren't themselves checked against measurements. In 356 oxide cells both constants were a median 2% above those of a method in VASP, whose static constant erred by about 25% against measured oxides. That one was 1.6 to 1.8 times too high for five of nine films with much La or Zr, and only 0.4 to 0.6 of the four highest measured constants, those of Nb₂O₅, SrTa₂O₆, LaLuO₃ and a bismuth borate.", "electronic_dielectric_constant": 2.58, "static_dielectric_constant": 5.05, "mean_born_charges_e": {"Al": 2.89, "B": 2.13, "N": -1.99, "O": -1.71, "Si": 3.31}}, "run_times": ["r²SCAN+rVV10 relaxation, perturbation theory with a field and Allen–Feldman sums in our DFT code (100 atoms): 351 s on 16 vCPUs (AMD EPYC)."]}